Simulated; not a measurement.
{"material": "amorphous Zr₇₈Ta₂₂ oxide", "family": "amorphous high-κ oxides", "design": {"base": "Zr", "second": "Ta", "second_percent": 22, "third": null, "third_percent": 0, "fourth": null, "fourth_percent": 0, "nitrogen": 0}, "nominal_atomic_percent": {"O": 67.85, "Ta": 7.07, "Zr": 25.08}, "method": "The learned potential PET-MAD-S 1.6 cooled 6 melts of about 100 atoms (starting temperature 3500 to 4000 K) at 77 to 88 K/ps, with its pressure corrected to DFT's, to 45% of their starting temperature, and then to 300 K in a few ps. r²SCAN+rVV10 then relaxed each glass's atoms and volume at 0 K. Springs kept the hot anions from pairing. So fast a quench leaves more disorder than a real glass has, and the composition may really crystallise or unmix. VASP then calculated the cells in r²SCAN+rVV10 at one k-point, without spin. A cell counts as relaxed if no force is over 0.15 eV/Å. A learned potential proposes how the ions follow a strain or a field, and directions in which it slides are pinned. That can leave one cell's modulus a fifth too high. The moduli are Voigt's averages, an upper bound. Neighbours are counted within 1.32 times the cation's usual distance to its three nearest anions, and their means are over the cations. The mean bond length averages each kind of bond's median. The formation energy is from the elements' crystals and molecules, whose runs had their own cutoff and k-meshes, with no correction. The electrons' responses are plain r²SCAN's. The spectrum is of independent electrons on a finer mesh, with the empty bands raised by HSE06's shift. Tauc's line is fitted where α is 30,000 to 200,000 per cm, and no gap is given where it ends well below the cells' lowest transitions. The index is at 633 nm, from ε∞ in a finite field, with that spectrum's dispersion.", "check_against_measurements": {"summary": "Against measurements on dense films and bulk glasses of oxides and oxynitrides, this method's mean error, and its root-mean-square error in a change, were: density 1% low and 5% (45 cases); Young's modulus 18% low and 21% (29 cases); index 1% high and 3% (34 cases); dielectric constant κ 3% low and 37% (76 cases); Tauc gap 13% low and 23% (31 cases, and 1 with no value). Over amorphous materials of all sorts, they were 1% high and 2% for 50 bond lengths, and 1% high and 13% for 53 coordination numbers. No formation energy or thermal conductivity was compared.", "properties": {"density": {"bar": "met", "least_change_taken_as_resolved": "12%"}, "Young's modulus": {"bar": "missed, with an error in a change of 21% (23% among films), against a bar of 11% and 64% for predicting no change", "least_change_taken_as_resolved": "26%"}, "refractive index": {"bar": "missed, with an error in a change of 4.1% among films, against a bar of 3.5% and 19% for predicting no change", "least_change_taken_as_resolved": "7%"}, "dielectric constant κ": {"bar": "missed, with an error in a change of 37% (45% among films), against a bar of 15% and 90% for predicting no change", "least_change_taken_as_resolved": "57%"}, "Tauc gap": {"bar": "missed, with an error in a change of 23%, against a bar of 9% and 39% for predicting no change", "least_change_taken_as_resolved": "26%"}, "mean bond length": {"bar": "missed, with an error in a change of 2.7% among films, against a bar of 2% and 22% for predicting no change", "least_change_taken_as_resolved": "4%"}, "mean coordination number": {"bar": "missed, with an error in a change of 13% (15% among films), against a bar of 10% and 69% for predicting no change", "least_change_taken_as_resolved": "17%"}}}, "known_limit": "In the comparison with measurements, five of nine films with much La or Zr had a calculated κ of 1.6 to 1.8 times the measured one, though two of LaLuO₃ had a third too little. So a rise in κ that comes from adding either may not be real.", "density_g_per_cm3": {"mean": 6.144, "standard_error": 0.037, "cells": 6}, "youngs_modulus_gpa": {"mean": 119.978, "standard_error": 3.332, "cells": 6}, "refractive_index": {"mean": 2.192, "standard_error": 0.014, "cells": 4}, "static_dielectric_constant": {"mean": 23.818, "standard_error": 0.842, "cells": 4}, "tauc_gap_ev": {"mean": 4.843, "standard_error": 0.044, "cells": 4}, "mean_coordination": {"mean": 6.337, "standard_error": 0.042, "cells": 6}, "mean_bond_length_angstrom": {"mean": 2.095, "standard_error": 0.004, "cells": 6}, "formation_energy_ev_per_atom": {"mean": -3.505, "standard_error": 0.009, "cells": 6}, "reuss_lower_bound_on_youngs_modulus_gpa": 105.934, "neighbours": {"O": {"Ta": {"number": 0.59, "median_distance_angstrom": 1.972}, "Zr": {"number": 2.415, "median_distance_angstrom": 2.126}}, "Ta": {"O": {"number": 5.714, "median_distance_angstrom": 1.972}}, "Zr": {"O": {"number": 6.51, "median_distance_angstrom": 2.126}}}, "spectrum": {"note": "Near and below the gap it includes the defect states that so fast a quench leaves.", "photon_energy_ev": [3.8, 4.3, 4.8, 5.3, 5.8, 6.3, 6.8, 7.3, 7.8], "epsilon_2": [0.0, 0.0, 0.032, 0.416, 1.609, 3.436, 5.255, 5.948, 6.069]}, "notes_on_the_results": {"remarks": ["HSE06's highest filled and lowest empty levels at Γ, which may be a defect's, lie 4.62, 4.69, 4.94, 4.62 eV apart in the cells. It puts the six levels on each side of the gap 1.09 eV further apart, on average, than r²SCAN does.", "Tauc's line is fitted to the cells' mean r²SCAN spectrum of independent electrons, raised by that much, where α is 30,000 to 200,000 cm⁻¹. α first reaches 10,000 cm⁻¹ at 5.00 eV and 100,000 cm⁻¹ at 5.60 eV.", "The cells' own indices are 2.184, 2.188, 2.165, 2.231, and those cells' mean density is 6.167 g/cm³."]}, "run_times": ["melt and quench on the learned potential PET-MAD-S 1.6 (with VASP's single points, to correct its pressure), 6 runs (96 to 103 atoms): 7,500 to 8,504 s each on 4 vCPUs (AMD EPYC).", "r²SCAN+rVV10 relaxation in VASP, 6 runs (96 to 103 atoms): 340 to 1,316 s each on 16 vCPUs (AMD EPYC, Intel Xeon).", "r²SCAN response to a field in VASP, 4 runs (96 to 103 atoms): 959 to 1,357 s each on 16 vCPUs (Intel Xeon).", "r²SCAN+rVV10 force constants in VASP, 4 runs (96 to 103 atoms): 494 to 808 s each on 16 vCPUs (AMD EPYC).", "r²SCAN+rVV10 elastic constants in VASP, 6 runs (96 to 103 atoms): 800 to 1,201 s each on 16 vCPUs (AMD EPYC, Intel Xeon).", "HSE06 levels in VASP, 4 runs (96 to 103 atoms): 168 to 245 s each on 16 vCPUs (Intel Xeon).", "r²SCAN optical spectrum in VASP, 4 runs (96 to 103 atoms): 633 to 1,052 s each on 16 vCPUs (AMD EPYC, Intel Xeon)."]}